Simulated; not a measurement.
{"formula": "Ca2RuSbO6", "space_group": "P2_1/c", "property": "Bader charges", "method": {"name": "r²SCAN, with Bader's analysis of the density", "program": "our DFT code", "known_error": "In our tests on over 100 crystals, our DFT code's and VASP's mean charges of an element differed by 0.01 e in the median, and by about 0.3 e at most, in perchlorates, where our DFT code's match a calculation with all the electrons."}, "notes": ["A Bader charge is not an oxidation state: in a salt it's usually smaller, and in an alloy it also counts how the atoms share the space.", "Our own script averages the atoms' charges, and gives any maximum of the density on a bond between two like atoms of a non-metal or metalloid to those atoms.", "The values leave out spin–orbit coupling.", "The remaining notes are on the crystal's structure and ground state.", "The magnetic orders were compared without spin–orbit coupling, which is strong on Ru, and can change which is lowest.", "r²SCAN can choose the wrong magnetic order, or give one to a crystal that really has none."], "caution": "The crystal's structure or ground state is in some doubt; see the notes after the results.", "structure": {"cell": {"a": 5.408, "b": 5.673, "c": 9.338, "beta": 124.3}, "sites": [["Ca", "4e", 0.232, 0.0574, 0.7503], ["Ru", "2a", 0, 0, 0], ["Sb", "2d", 0.5, 0, 0.5], ["O", "4e", 0.152, 0.1901, 0.4503], ["O", "4e", 0.2553, 0.706, 0.4474], ["O", "4e", 0.3544, 0.0382, 0.2516]], "relaxed_in": "r²SCAN", "starting_structure": "a calculated one from the Alexandria database"}, "values": {"mean_charges_e": {"Ca": 1.6, "Ru": 1.56, "Sb": 2.98, "O": -1.29}, "mean_basin_volumes_Å3": {"Ca": 11.2, "Ru": 12.1, "Sb": 9.0, "O": 12.5}}, "ground_state": {"method": "r²SCAN", "program": "our DFT code", "energy_above_hull_meV_per_atom": 62, "magnetic_order": "antiferromagnetic"}, "notes_on_the_results": {"notes": ["The remaining notes are on the crystal's structure and ground state.", "Without a U, the gap in r²SCAN of a compound with moments on an open d shell can be several times too narrow."]}, "run_times": {"this_property": ["Our DFT code, r²SCAN single point with Bader charges (40 atoms, 96 k-points, spin-polarised): 2.6 min on 16 vCPUs (AMD EPYC)."]}}